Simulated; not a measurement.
{"film": "amorphous In–Ga–Zn oxide (In:Ga:Zn = 2:3:1)", "defect": "one H in an oxygen vacancy", "method": "Plane-wave PAW DFT in VASP 6.6.1, with the potentials In_d, Ga_d_GW, Zn, O and H, at 450 eV, in a periodic amorphous cell of about 72 metal atoms, made self-consistent at the one k-point (¼, ¼, ¼). Each run begins with a rough one in PBEsol, which in a charged cell gives a BRMIX warning, as it starts from neutral atoms. Every run is a single point at a structure that r²SCAN relaxed in our DFT code, in a cell that a learned potential had quenched. A defect's structure is a minimum from a search about one site. It needn't be the lowest there, nor its charge the stable one. The cell has one defect for about 100 O, and a uniform background cancels any charge. Its O are matched to the perfect film's by the least movement, which also names any vacant site, and a distance from the defect is from the nearest of that site and its H. r²SCAN and LAK are meta-GGAs, and HSE06 is a screened hybrid. A shift is a core electron's binding energy, as XPS sees it, less its element's mean in the perfect cell. An initial-state shift has no hole, and is that of the depth of r²SCAN's 1s level, for the metals too. A shift with the hole comes from the cost in total energy of taking an electron from one atom's O 1s, In 3d, Ga 2p or Zn 2p shell and out of the cell, while the valence electrons relax, without spin, and the atoms and the other core electrons are held. That cost less the 1s level's depth is set against its mean over eight O, or two atoms of that metal, drawn at random from the perfect cell, and the difference is added to the initial-state shift. A defect's cell is aligned with the perfect one on the levels of the half of the atoms that lie furthest from the defect. The atoms described are any hydroxyl's O, the nearest metal to any H on metal and, where electrons are trapped, the nearby metal or pair of metals whose spheres gain most s electrons in r²SCAN. Beside an H, those must also match the metals that hold the electrons in our DFT code. If that leaves no O or no metal, the most changed one is added, which is that within 4 Å whose 1s level the defect moves most, up or down. In, Ga and Zn count as bonded to O within 2.65, 2.35 and 2.5 Å, and to H within 2.45, 2.2 and 2.25, and H to O within 1.3.", "film's_making": "The film is modelled by 8 cubic, periodic and stoichiometric cells of 174 atoms, with no surface and no hydrogen of their own. A learned potential cooled each from a melt, at 10 K/ps from 1,900 to 700 K, at no pressure. r²SCAN relaxed the cells to zero pressure, though a cube keeps a shear stress of about 1 GPa, and aged them: it put a vacancy (neutral, and +2) or a proton at each O, or a hydride beside each metal atom, relaxed, undid that and relaxed again, and kept any form that was over 0.04 eV lower with no O–O or metal–metal bond. A wider search can still find lower ones. A sputtered or ALD film isn't made so, and its structure may differ.", "known_errors": "An initial-state shift can have the wrong sign beside a defect: in our first 450 or so defects, r²SCAN's hole added 0.4 to 1.0 eV at a hydroxyl, and took 0.3 to 1.0 eV from a metal with trapped electrons, 0.2 ± 0.1 from a hydride's metal and 0.1 ± 0.2 from an O beside a vacancy. Beside a charged defect that was alone, with no free carriers, the shifts would be roughly 0.2 eV higher for each positive charge and lower for each negative one, which can be 100% of them, and that isn't added. The few drawn atoms leave the zero of the shifts with a hole unsure by about 0.04 eV, or 8% of a shift of 0.5 eV. In five defects' cells, a cutoff of 600 eV or four k-points moved r²SCAN's shifts by at most 0.01 eV, or 2% of their mean size. Between gases, such shifts were within about 5% of those of PySCF with all electrons, though each metal had only two or three gases. No larger cell was tried, and no second code has repeated a film.", "lab_check": "Against hydroxyls' measured O 1s shifts in eight crystalline hydroxides and oxyhydroxides, r²SCAN's were 14% (0.16 eV) off on average, mostly too small, which passes our bar of 25%. LAK's and HSE06's were 12% off. In amorphous InGaZnO₄, ZnGa₂O₄ and ZnAl₂O₄, seven separations of O 1s from a metal's line, less the same in that metal's own oxide, were 92% (0.23 eV) off in r²SCAN, which misses that bar, though the sources themselves scatter by 0.1 to 0.3 eV. The shifts of metal–metal bonds in GaSe and InSe had the right sign and were 33% too small, but are too few for a test. No shift at a vacancy or a hydride was checked.", "series": "XPS shifts: single H atoms in oxygen vacancies in amorphous In–Ga–Zn oxide (In:Ga:Zn = 2:3:1)", "cell": {"name": "cell 6, site 103", "atoms_with_no_defect": "In24 Ga36 Zn12 O102", "side_Å": 13.13, "film's_density_g/cm³": 5.81}, "charge": "−1", "hydrogen_is": "H on metal", "metals_about_the_vacant_site_in_the_perfect_film": "InGa2", "atoms_within_4_Å_of_the_defect_or_described_below,_by_their_numbers_in_this_cell,_xyz_in_Å": "the vacant site: -1.01 -0.72 -0.28; H 173: 0.00 0.00 0.00; Ga 24: -0.51 1.41 0.82; In 1: -1.83 -0.45 -1.84; Ga 49: -1.02 -2.51 -0.35; In 8: 1.60 -0.78 0.95; O 158: 0.92 1.02 2.06; O 138: -0.64 2.28 -0.84; O 85: 0.84 -2.55 -0.05; O 105: -1.89 0.35 1.96; Zn 66: -3.04 -1.23 1.56; O 81: -2.15 -2.90 1.22; O 75: 2.77 0.85 0.03; O 141: 0.36 -1.63 2.57; O 98: -3.07 1.27 -1.49; O 118: -4.29 -0.56 0.24; Zn 65: -0.33 0.06 3.37; O 94: -1.49 -2.55 -3.25; O 80: -1.06 0.67 -3.51; O 160: -0.89 2.99 1.75; O 152: -1.55 -4.20 -0.96; O 101: 1.38 -0.85 -3.30; O 126: -3.80 -1.04 -2.76; O 92: 1.76 2.04 -2.66; In 13: 2.61 2.32 1.50; Ga 48: 3.18 1.34 -1.68; Ga 30: -4.64 -1.59 -1.23; Ga 59: 0.79 0.85 -3.73", "about_this_form": ["Its H is bonded as at charge +1, and metals nearby trap the two further electrons. Except in Ga-rich films with no In, such forms nearly always lie over their site's form at +1 in HSE06, even with the Fermi level at the conduction edge."], "atoms": [{"line": "O 1s of atom 158", "is": "the most changed O within 4 Å", "neighbours_(and_how_many_O_each_metal_has)": "Ga at 1.94 Å (4 O), Zn at 2.05 Å (4 O), In at 2.20 Å (6 O), In at 2.22 Å (5 O)", "from_the_defect_Å": 2.48, "in_the_perfect_film": "Ga at 1.88 Å (5 O), Zn at 2.12 Å (4 O), In at 2.13 Å (5 O), In at 2.26 Å (6 O)", "moved_from_there_Å": 0.43, "initial-state_shift_in_r²SCAN_eV": -0.45, "of_which_the_change_from_the_perfect_film_eV": -0.53, "shift_with_the_hole_eV": {"r²SCAN": -0.65, "LAK": -0.66, "HSE06": -0.69}}, {"line": "Ga 2p of atom 24", "is": "the nearest metal to an H on metal", "neighbours": "O at 1.87, 1.88, 1.94 and 2.08 Å; H at 1.71 Å; nearest metal Zn at 2.90 Å", "from_the_defect_Å": 1.71, "in_the_perfect_film": "O at 1.85, 1.88, 1.91, 2.01 and 2.23 Å; nearest metal Zn at 2.89 Å", "moved_from_there_Å": 0.3, "initial-state_shift_in_r²SCAN_eV": -0.11, "of_which_the_change_from_the_perfect_film_eV": -0.23, "shift_with_the_hole_eV": {"r²SCAN": -0.37, "LAK": -0.34, "HSE06": -0.39}}, {"line": "In 3d of atom 1", "is": "a metal with a share of the trapped electrons", "neighbours": "O at 2.16, 2.16, 2.26 and 2.54 Å; nearest metal Ga at 2.67 Å", "from_the_defect_Å": 1.78, "in_the_perfect_film": "O at 2.05, 2.08, 2.13, 2.20 and 2.26 Å; nearest metal Ga at 3.19 Å", "moved_from_there_Å": 0.33, "s_electrons_gained_in_r²SCAN": 0.15, "initial-state_shift_in_r²SCAN_eV": 0.57, "of_which_the_change_from_the_perfect_film_eV": 0.26, "shift_with_the_hole_eV": {"r²SCAN": 0.09, "LAK": 0.12, "HSE06": 0.07}}, {"line": "Ga 2p of atom 49", "is": "a metal with a share of the trapped electrons", "neighbours": "O at 1.87, 1.88 and 1.97 Å; nearest metal In at 2.67 Å", "from_the_defect_Å": 1.79, "in_the_perfect_film": "O at 1.84, 1.86, 1.86 and 1.93 Å; nearest metal Zn at 3.01 Å", "moved_from_there_Å": 0.39, "s_electrons_gained_in_r²SCAN": 0.08, "initial-state_shift_in_r²SCAN_eV": 0.35, "of_which_the_change_from_the_perfect_film_eV": -0.03, "shift_with_the_hole_eV": {"r²SCAN": -0.21, "LAK": -0.24, "HSE06": -0.21}}], "other_atoms_within_4_Å": {"columns": "the atom (and its neighbours), its distance from the defect in Å, its initial-state shift in r²SCAN, and the change in that from the perfect film, in eV", "rows": ["In 8 (5 O and 1 H, was 5 O) 2.01 0.12 -0.27", "O 138 (InGa2) 2.51 -0.85 -0.36", "O 85 (In2Ga) 2.60 0.13 -0.29", "O 105 (Ga2Zn2) 2.64 0.42 -0.13", "Zn 66 (4 O) 2.79 0.26 0.12", "O 81 (In2GaZn) 2.88 0.50 -0.06", "O 75 (In2Ga) 2.90 -0.13 -0.14", "O 141 (In3Zn) 3.06 -0.56 -0.10", "O 98 (In2Ga) 3.11 -0.45 -0.06", "O 118 (In2GaZn) 3.33 0.27 0.00", "Zn 65 (4 O) 3.39 -0.23 -0.21", "O 94 (In3Ga) 3.52 -0.42 -0.33", "O 80 (InGa2) 3.52 0.51 -0.04", "O 160 (InGa2) 3.58 -0.55 0.03", "O 152 (InGa3, was InGa2) 3.58 -0.08 -0.02", "O 101 (InGa2) 3.67 -0.03 0.02", "O 126 (In2Ga2) 3.75 0.66 -0.10", "O 92 (InGa2) 3.79 0.35 -0.10", "In 13 (6 O) 3.80 -0.41 -0.17", "Ga 48 (4 O) 3.84 0.06 -0.04", "Ga 30 (4 O) 3.86 0.32 0.02", "Ga 59 (4 O) 3.90 0.07 0.01"]}, "initial-state_shifts_in_r²SCAN_of_the_cell's_101_O": {"mean_change_from_the_perfect_film_of_the_16_within_4_Å_eV": -0.14, "greatest_eV": {"here": 1.02, "at_the_same_sites_in_the_perfect_film": 1.09}, "number_over_+0.8_eV": {"here": 1, "at_the_same_sites_in_the_perfect_film": 1}}, "rough_addition_to_the_shifts_beside_the_defect_if_it_were_alone,_with_no_background_or_free_carriers,_as_a_point_charge_in_the_film's_calculated_static_permittivity_eV": -0.2, "mean_seconds_for_one_hole_on_16_vCPUs,_with_the_last_two_starting_from_r²SCAN's_orbitals": {"the start in PBEsol": 284, "r²SCAN": 462, "LAK": 526, "HSE06": 3047}, "run_times": ["r²SCAN ground state, with core levels and field gradients, in VASP, 2 runs (174 atoms): 574 to 623 s each on 16 vCPUs (Intel Xeon).", "single points with a core hole in r²SCAN, then LAK, then HSE06, in VASP, 4 runs (174 atoms): 3,923 to 5,066 s each on 16 vCPUs (AMD EPYC).", "LAK ground state, with core levels and field gradients, in VASP (174 atoms): 1,043 s on 16 vCPUs (AMD EPYC).", "HSE06 ground state, with core levels and field gradients, in VASP (174 atoms): 2,851 s on 16 vCPUs (Intel Xeon)."]}